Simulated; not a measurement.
{"formula": "Sc4OsCl4", "space_group": "C2/c", "property": "Bader charges", "method": {"name": "r²SCAN, with Bader's analysis of the density", "program": "our DFT code", "known_error": "In our tests on over 100 crystals, our DFT code's and VASP's mean charges of an element differed by 0.01 e in the median, and by about 0.3 e at most, in perchlorates, where our DFT code's match a calculation with all the electrons."}, "notes": ["A Bader charge is not an oxidation state: in a salt it's usually smaller, and in an alloy it also counts how the atoms share the space.", "Our own script averages the atoms' charges, and gives any maximum of the density on a bond between two like atoms of a non-metal or metalloid to those atoms.", "The values leave out spin–orbit coupling.", "The remaining notes are on the crystal's structure and ground state.", "With spin–orbit coupling a gap in r²SCAN is usually too narrow, so it needn't be nearer the real one than the gap without."], "structure": {"cell": {"a": 11.408, "b": 11.266, "c": 6.147, "beta": 90.77}, "sites": [["Sc", "8f", 0.0774, 0.1822, 0.484], ["Sc", "8f", 0.1803, 0.0772, 0.0135], ["Os", "4e", 0, 0.9903, 0.25], ["Cl", "8f", 0.1205, 0.3025, 0.1011], ["Cl", "8f", 0.1944, 0.3867, 0.6022]], "relaxed_in": "r²SCAN", "starting_structure": "a calculated one from the Materials Project"}, "values": {"mean_charges_e": {"Sc": 1.59, "Os": -3.07, "Cl": -0.82}, "mean_basin_volumes_Å3": {"Sc": 11.8, "Os": 34.6, "Cl": 27.7}}, "ground_state": {"method": "r²SCAN", "program": "our DFT code", "energy_above_hull_meV_per_atom": 0, "magnetic_order": "none"}, "notes_on_the_results": {"notes": ["The basins leave out 2% of the cell, where the density is under 0.001 electrons per bohr³.", "The remaining notes are on the crystal's structure and ground state.", "At its size, the gap in r²SCAN is typically 20 to 40% too narrow, by our tests, and can be under half the real one."]}, "run_times": {"this_property": ["Our DFT code, r²SCAN single point with Bader charges (18 atoms, 96 k-points): 18 s on 16 vCPUs (AMD EPYC)."]}}